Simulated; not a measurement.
{"formula": "Bi2S3", "space_group": "C2/m", "property": "barrier to an ion's migration", "of": {"ion": "S", "charge": -2, "mechanism": "vacancy", "path": "the easiest"}, "method": {"name": "r²SCAN+rVV10 in a supercell, on paths from nudged elastic bands in the learned potential PET-MAD", "program": "The DFT code, with UPET 0.3.1 and ASE 3.30 for the paths", "known_error": "For doubly charged ions in crystals without moments we have compared only four barriers with measurements, which plain r²SCAN missed by 0.1 to 0.3 eV, three of them too low."}, "notes": ["The barrier is the least energy, above the lowest form of one isolated vacancy, at which the hops that were found join into an endless path. The energy to make the vacancy, its binding to other defects, and zero-point motion are left out.", "The supercell has 45 atoms and repeats every 10.6 Å, with the crystal's lattice held. The vacancy is made by removing S²⁻, against a uniform background charge, so no polaron goes with it.", "The potential's own figures come from structures that the learned potential PET-MAD relaxed and DFT didn't. The potential was trained on r²SCAN, and has no notion of charge.", "The limiting hop is that of DFT's path, and needn't be the one that sets the potential's own barrier.", "An element's sites are numbered in the order in which the structure lists them.", "The search follows a limited number of forms and hops, and can miss a lower path.", "Fixed settings of the search for hops, unless a run says otherwise: BFGS relaxes the defect's forms to 0.015 eV/Å or for 150 steps, whichever comes first. Each hop is first relaxed halfway along, in up to 5 of the roomiest ways past the atoms in between. Only hops that may bear on a barrier, and a few more, get a band, by one of those ways. Another way gets one only if its middle lies below that band's top, so a lower way can be missed. A band starts with 5 to 9 images between its ends, and has springs of 1 eV/Å² and the improved tangent. FIRE moves it to 0.3 eV/Å or for 25 steps, and then, with its top image climbing and looser limits for the others, to 0.04 eV/Å or for 80 steps. A band that passes a resting place is split there. A top image that hasn't settled is then moved on its own, by BFGS. A hop is given up if its ends relax to other places, if over 0.12 eV/Å is left on its top image, or if an atom jumps over 2.2 Å between images. In a larger cell BFGS relaxes each form and saddle to 0.01 eV/Å or for 110 steps, with a saddle kept from moving along its unstable mode, or along its band if none is found. It counts as lost there if its fastest atom's distance to one of its 4 nearest neighbours changes by over 0.3 Å. Any band still running 120 minutes into the search is stopped, and so is any relaxation at 180 minutes.", "Fixed settings of the denser bands in PET-MAD: up to 12 hops that still have no saddle, and may decide the easiest path or the barrier that was asked for, get such bands from two starts, and keep the lower. Those have 7 to 35 images between their ends, whatever number the run has set, and springs of 5 eV/Å². FIRE moves them whole for up to 250 steps, and only then do their top images climb, by BFGS. They are given up 220 minutes into the search, and in this potential the search's other two limits on time are 180 minutes longer than usual.", "Fixed settings of DFT's correction of a hop: it takes up to 10 quasi-Newton steps, which start from the potential's force constants and move no atom over 0.2 Å. They end once the next is predicted to change the energy by under 0.02 eV, or 0.06 after the last that is allowed, and that change is added. A saddle whose first forces reach 0.15 eV/Å (rms) is also tested by a step off it, if any step is left.", "The values leave out spin–orbit coupling.", "The remaining notes are on the crystal's structure and ground state.", "The ground state's two gaps alone don't show whether spin–orbit coupling has inverted the bands.", "Without spin–orbit coupling, the gap in r²SCAN+rVV10 of a compound of Pb, Bi or Po can be far wider than the real one, as it is in PbTe and Bi₂Te₃.", "With spin–orbit coupling a gap in r²SCAN+rVV10 is usually too narrow, unless the bands are inverted, so it needn't be nearer the real one than the gap without."], "caution": "Some of these results are doubtful; see the notes after them.", "structure": {"cell": {"a": 17.387, "b": 4.026, "c": 11.217, "beta": 95.25}, "sites": [["Bi", "4i", 0.1507, 0, 0.467], ["Bi", "4i", 0.1637, 0, 0.0784], ["Bi", "4i", 0.4804, 0, 0.202], ["S", "2a", 0, 0, 0], ["S", "4i", 0.0321, 0, 0.6459], ["S", "4i", 0.2947, 0, 0.3913], ["S", "4i", 0.3234, 0, 0.0865], ["S", "4i", 0.3633, 0, 0.7447]], "relaxed_in": "r²SCAN+rVV10", "starting_structure": "a calculated one from the Alexandria database"}, "values": {"barrier_eV": 0.93, "path_crosses_the_crystal": "along b", "hops_calculated_in_DFT": [{"between": "S4 and S4", "length_Å": 4.03, "direction": "along b", "saddle_above_the_lowest_form_eV": 0.93}, {"between": "S3 and S5", "length_Å": 3.63, "saddle_above_the_lowest_form_eV": 0.97}, {"between": "S2 and S3", "length_Å": 3.68, "saddle_above_the_lowest_form_eV": 1.0}, {"between": "S2 and S2", "length_Å": 4.03, "direction": "along b", "saddle_above_the_lowest_form_eV": 1.05}, {"between": "S3 and S3", "length_Å": 3.62, "saddle_above_the_lowest_form_eV": 1.08}, {"between": "S2 and S5", "length_Å": 3.81, "saddle_above_the_lowest_form_eV": 1.11}, {"between": "S2 and S2", "length_Å": 5.24, "saddle_above_the_lowest_form_eV": 1.23}], "energy_above_the_lowest_form_eV": {"S2": 0.0, "S3": 0.24, "S5": 0.44, "S4": 0.63}, "neighbours_of_the_moving_ion": {"at_the_limiting_saddle": "1 Bi at 2.59 Å, 1 more Bi at 3.23 Å and 3 S at 3.27 to 3.72 Å", "nearest_other_atom_there": "Bi at 3.29 Å", "nearest_Bi_there_had_they_not_moved": "1.97 Å", "nearest_Bi_when_it_is_on_its_lattice_site": "4 at 2.76 to 2.91 Å"}, "by_the_learned_potential_alone": {"barrier_without_size_correction_eV": 0.81, "energies_along_the_limiting_hop_without_size_correction_eV": [0.21, 0.44, 0.64, 0.95, 1.17, 0.92, 0.62, 0.43, 0.21], "limiting_hop_bows_by_Å": 0.5}}, "ground_state": {"method": "r²SCAN+rVV10", "program": "dft", "energy_above_hull_meV_per_atom": 32, "magnetic_order": "none"}, "notes_on_the_results": {"notes": ["As the potential relaxes it in this supercell, without DFT, the vacancy is lowest at S2. It is 0.12 eV higher at S3, 0.19 eV higher at S4, 0.43 eV higher at S5 and 0.75 eV higher at S1.", "The search found no way from S2 onto the endless path that is as low as the path itself, whose forms lie about 0.6 eV or more above that one. That difference is part of the barrier, which therefore suits vacancies that have had time to settle among their forms. One that is already on the path moves more easily.", "The barrier isn't corrected for the strain between the defect and its periodic copies, which is often worth 0.1 eV. The potential's correction, from a cell of 315 atoms (20.1 Å), wasn't applied, since the potential misses r²SCAN+rVV10's energy for a form or saddle here by over 0.2 eV. The potential's own barrier is about the same in both cells, at 0.81 and 0.80 eV. By a sum over point charges, the charge's interaction with its copies makes the barrier too high by about 0.9 eV divided by the static permittivity, which wasn't calculated.", "On the potential's vacancy and saddle, r²SCAN+rVV10 found forces of 0.15 eV/Å (rms). Relaxing them in r²SCAN+rVV10 moved atoms by up to 0.63 Å. That took 2 steps for the vacancy and 6 steps for the saddle.", "Of 22 candidate hops, the potential has a finished band for 13. With no correction for the cell's size, it has the limiting hop's top at 1.17 eV. The lowest hops that this calculation left to the potential are one from S2 to S2, of 3.36 Å in the ac plane, with its top at 0.88 eV; one from S3 to S4, of 3.50 Å in the ac plane, at 1.19 eV; one from S5 to S4, of 3.96 Å in the ac plane, at 1.26 eV. Those with no finished band include one from S4 to S1, of 3.87 Å, whose roughly relaxed middle lies at 1.57 eV.", "By the potential alone, on structures that it relaxed and with its size corrections, joining hops into one network in the ab plane takes 0.16 eV more than its own easiest path.", "No barrier is given for all three directions, since DFT didn't settle the saddle in 10 steps from the learned potential's structure.", "To the potential this lattice is squeezed, with a mean pressure of 1.1 GPa, which can shift its own values.", "In the supercell the potential has 0.90 eV for the saddle that limits its own easiest path, and on the same structures, with no atom moved, a second potential, PET-OMat, has 0.93 eV.", "The remaining notes are on the crystal's structure and ground state.", "The crystal lies 32 meV per atom above another structure of this formula, a measured one (COD 9003474) in space group Pnma."]}, "run_times": {"this_property": ["The learned potential PET-MAD, relaxations and nudged elastic bands for a vacancy's hops, then single points of the smaller cell in PET-OMat (44 atoms, at least 13 paths, minima and saddles relaxed again with 314 atoms): 26 min on 16 vCPUs (AMD EPYC).", "The learned potential PET-MAD, finite-difference Hessian to precondition DFT's steps, 11 runs (44 atoms): 21 to 36 s each on 4 vCPUs, summing to 5.3 min.", "r²SCAN+rVV10 single point, 53 runs (44 atoms, 1 k-point, charged cell): 15 to 30 s each on 4 vCPUs (Intel Xeon), summing to 19 min.", "Together these used 8.6 vCPU-hours."]}}